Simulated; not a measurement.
{"formula": "MoBr3", "space_group": "Pmmn", "property": "relaxed structure and ground state", "method": {"name": "revPBE+D3", "program": "dft", "in_general": "The crystal is relaxed with density functional theory in a plane-wave PAW code, using revPBE+D3, with spin. That is revPBE, a GGA functional, with the D3(BJ) correction for dispersion forces. DFT starts from a learned potential's guess (PET-MAD or PET-OMat) where that lies near the starting structure, and from the starting structure too where the guess goes far. A few collinear magnetic orders are tried wherever a moment survives, and the relaxation keeps the starting symmetry unless such an order lowers it. All this is at 0 K, for perfectly ordered crystals, without zero-point energy, spin–orbit coupling or a Hubbard U."}, "values": {"volume_Å3_per_atom": 27.3, "density_g_per_cm3": 5.1, "formation_energy_eV_per_atom": -0.485, "band_gap_eV": 1.27, "least_direct_gap_eV": 1.4, "magnetic_order": "antiferromagnetic", "net_spin_moment_μB_per_formula_unit": 0.0, "largest_atomic_spin_moment_μB": 1.58}, "structure": {"origin_choice": 2, "cell": {"a": 6.01, "b": 11.213, "c": 6.482}, "sites": [["Mo", "4f", 0.0234, 0.25, 0.2427], ["Br", "2a", 0.25, 0.25, 0.907], ["Br", "2b", 0.25, 0.75, 0.4438], ["Br", "4e", 0.25, 0.0816, 0.41], ["Br", "4e", 0.25, 0.5933, 0.9139]], "relaxed_in": "revPBE+D3", "starting_structure": "a measured one from the Crystallography Open Database", "before_relaxation": {"space_group": "Pmmn", "origin_choice": 2, "cell": {"a": 6.077, "b": 11.442, "c": 6.605}, "sites": [["Mo", "4f", 0.0135, 0.25, 0.2461], ["Br", "2a", 0.25, 0.25, 0.9273], ["Br", "2b", 0.25, 0.75, 0.4427], ["Br", "4e", 0.25, 0.0896, 0.4069], ["Br", "4e", 0.25, 0.5955, 0.9082]]}}, "measured": ["Measured at 298 K: a = 6.077 Å, b = 11.442 Å and c = 6.605 Å (Merlino et al., Chemistry of Materials, 2004; COD 4000455). The relaxed volume is 4.9% smaller. In the measured cell, the relaxed fractional coordinates put every atom within 0.14 Å of its measured place. One Mo atom's nearest Mo in the measured crystal lies at 2.87 Å, and in the relaxed one those two lie 2.72 Å apart. Either the calculation or the measurement may be at fault, since published coordinates are often much less sure than the cell."], "notes_on_the_results": {"notes": ["Relaxed MoBr₃: space group Pmmn, 16 atoms in the primitive cell, 27.30 Å³ per atom, 5.10 g/cm³", "Neighbours: Mo has 6 Br (3 at 2.57 and 3 at 2.61 Å) and 2 Mo at 2.72 and 3.29 Å [MoBr₆ octahedron, angles 85 to 95°]. Br1 has 2 Mo at 2.57 Å (64° apart). Br2 has 2 Mo at 2.61 Å (78° apart). Br3 has 2 Mo at 2.57 Å (64° apart). Br4 has 2 Mo at 2.61 Å (78° apart).", "The strongest bonds, judged by their lengths, form chains, and the shortest contact between those is Br–Br at 3.71 Å.", "DFT ends in this structure both from the starting structure and from a learned potential's guess.", "Formation energy: −0.485 eV per atom, from bcc Mo (space group Im-3m) and solid Br₂ (space group Cmce).", "Magnetism: antiferromagnetic, with no net moment. Spins are opposed in all of the Mo–Mo pairs at 2.72 Å and in all at 3.29 Å. The moments within atomic spheres, whose radii are about 0.4 of each atom's shortest bond and so grow with it, are Mo ±1.58 μB.", "This is the lowest state found from 18 collinear starts. On the structure relaxed from parallel spins, rougher runs with fewer k-points give the states these energies in meV per Mo, by the share of Mo–Mo pairs that are opposed: this order (all at 2.77 Å, none at 6.44 Å and all at 6.47 Å), −63; all at 2.77 Å, half at 6.44 Å and all at 6.47 Å, −63; all at 2.77 Å, all at 6.44 Å and none at 6.47 Å, −63; all at 2.77 Å, all at 6.44 Å and all at 6.47 Å, −63; parallel, 0. With each relaxed and with the full k-points, this state lies 67 meV per Mo below parallel spins. The list leaves out further states, from −62 up.", "Band gap (revPBE+D3): 1.27 eV, indirect. The least direct gap is 1.40 eV. That is in the zone of the magnetic cell, which is twice as large as the crystal's primitive cell and folds its bands."]}, "run_times": {"this_calculation": ["revPBE+D3 single point, 33 runs: from 6 s (16 atoms, 32 k-points, light settings) to 20 s (32 atoms, 16 k-points, spin-polarised, light settings) on 4 vCPUs (AMD EPYC), summing to 7.5 min.", "revPBE+D3 single point, 24 runs (spin-polarised): from 5 s (32 atoms, 16 k-points, light settings) to 18 s (16 atoms, 128 k-points) on 16 vCPUs, summing to 3.7 min.", "revPBE+D3 relaxation (16 atoms, 48 k-points, 7 steps): 18 s on 4 vCPUs (AMD EPYC).", "revPBE+D3 relaxation, 29 runs: from 5 s (16 atoms, 100 k-points, 2 steps) to 41 s (16 atoms, 48 k-points, spin-polarised, 9 steps) on 16 vCPUs, summing to 10 min.", "revPBE+D3 single point (16 atoms, 36 k-points, spin-polarised, light settings): 38 s on 4 vCPUs (AMD EPYC).", "revPBE+D3 single point (16 atoms, 36 k-points, spin-polarised, light settings): 57 s on 16 vCPUs (Intel Xeon).", "revPBE+D3 single point with band energies, 3 runs (32 atoms, 48 k-points, spin-polarised): from 21 s (bands at 8 k-points) to 40 s (bands at 51 k-points) on 16 vCPUs (AMD EPYC), summing to 96 s.", "s-dftd3, D3 dispersion energies at several volumes (16 atoms): 1 s on 4 vCPUs (Intel Xeon).", "Together these used 4.9 vCPU-hours."]}}